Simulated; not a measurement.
{"formula": "Ni6In2AlSn3", "space_group": "Pmm2", "property": "plasma frequency and Fermi velocity", "method": {"name": "r²SCAN", "program": "The DFT code and BoltzTraP2 26.3.1", "known_error": "In our tests on 28 metals, its plasma frequencies missed the measured ones by 13% in the median and were mostly too high, most of all in the magnets Fe and FeSn, at 1.7 and 2.6 times the measured."}, "notes": ["BoltzTraP2 interpolated the bands from 3240 irreducible k-points. The sums over the Fermi surface are at 300 K, without spin–orbit coupling. The plasma frequency is Drude's, unscreened. All electrons are taken to have one mean free path λ, which isn't calculated. Correlations that make electrons heavier are left out."], "values": {"plasma_frequency_eV": 4.56, "rms_fermi_velocity_1e5_m_per_s": 5.05, "resistivity_times_mean_free_path_1e-16_ohm_m2": 13.5, "lowest_plasma_frequency_eV": 3.19, "highest_plasma_frequency_eV": 6.45, "resistivity_times_mean_free_path_along_best_axis_1e-16_ohm_m2": 7.87, "resistivity_times_mean_free_path_along_worst_axis_1e-16_ohm_m2": 22.3}, "structure": {"cell": {"a": 4.273, "b": 5.152, "c": 8.955}, "sites": [["Ni", "1a", 0, 0, 0], ["Ni", "1b", 0, 0.5, 0.4872], ["Ni", "2g", 0, 0.243, 0.2397], ["Ni", "2g", 0, 0.2489, 0.742], ["In", "1c", 0.5, 0, 0.8353], ["In", "1d", 0.5, 0.5, 0.657], ["Al", "1c", 0.5, 0, 0.1599], ["Sn", "1a", 0, 0, 0.4934], ["Sn", "1b", 0, 0.5, 0.9902], ["Sn", "1d", 0.5, 0.5, 0.3156]], "relaxed_in": "r²SCAN", "starting_structure": "a calculated one, made by putting other elements into a structure from the Materials Project or the Crystallography Open Database and relaxing it with the learned potential PET-OMat"}, "ground_state": {"method": "r²SCAN", "program": "dft", "energy_above_hull_meV_per_atom": 58, "magnetic_order": "none"}, "notes_on_the_results": {"notes": ["The plasma frequency is 6.45 eV along a, 3.26 along b and 3.19 along c, with a root mean square of 4.56. On their own k-mesh, these sums have 0.51 states per eV and atom at the Fermi level.", "The resistivity times λ is 7.87 × 10⁻¹⁶ Ω m² along a, 20.2 along b and 22.3 along c, with a harmonic mean of 13.5."]}, "run_times": {"this_property": ["r²SCAN single point with band energies, 13 runs (12 atoms, 252 k-points): from 18 s (bands at 80 k-points) to 55 s (bands at 810 k-points) on 16 vCPUs, summing to 8.8 min.", "BoltzTraP2, band interpolation and Boltzmann transport, 4 runs (12 atoms): from 5 s (9 bands, 80 irreducible k-points) to 9 s (10 bands, 1,215 irreducible k-points) on 4 vCPUs (Intel Xeon), summing to 24 s.", "BoltzTraP2, band interpolation and Boltzmann transport (12 atoms, 10 bands, 3,240 irreducible k-points): 68 s on 32 vCPUs (AMD EPYC).", "Together these used 3.0 vCPU-hours."]}}